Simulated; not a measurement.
{"formula": "Al4GeO8", "space_group": "C2/m", "property": "point defect", "of": {"defect": "O vacancy", "site": ["O", "4i", 0.3557, 0, 0.5403]}, "method": {"name": "DD-RSH-CAM supercell at one k-point, with the atoms held where r²SCAN left them after a search in PBEsol, and corrected for its size", "program": "VASP 6.6.1, with our DFT code for the band gap and the permittivities, and pydefect 0.10.1 for the correction", "known_error": "Seven anion vacancies' levels were 0.2 eV from measured ones on average."}, "notes": ["Only the nearest neighbours are listed, so longer bonds may be left out.", "In our tests on nine oxides of Zn, Cd or main-group metals, DD-RSH-CAM's gap was always wider than the measured one, by 0.7 eV on average. So this gap may be too wide, and levels may lie nearer one edge or both than is given.", "The remaining notes are on the crystal's structure and ground state.", "The gap in r²SCAN is typically 20 to 30% too narrow, by our tests."], "caution": "Some of these results are doubtful; see the notes after them.", "structure": {"cell": {"a": 11.731, "b": 2.911, "c": 9.144, "beta": 124.61}, "sites": [["Al", "4i", 0.2396, 0, 0.6357], ["Al", "4i", 0.4622, 0, 0.2856], ["Ge", "2a", 0, 0, 0], ["O", "4i", 0.1072, 0, 0.69], ["O", "4i", 0.1651, 0, 0.2205], ["O", "4i", 0.3557, 0, 0.5403], ["O", "4i", 0.4386, 0, 0.0773]], "relaxed_in": "r²SCAN", "starting_structure": "a calculated one, made by putting other elements into a structure from the Materials Project or the Crystallography Open Database and relaxing it with the learned potential PET-OMat"}, "values": {"host_band_gap_eV": 8.14, "stable_charges": [2, 0], "further_charges_may_be_stable": true, "transition_levels": [{"charges": "+2/0", "above_valence_band_eV": 5.39, "below_conduction_band_eV": 2.74}]}, "ground_state": {"method": "r²SCAN", "program": "our DFT code", "energy_above_hull_meV_per_atom": 16, "magnetic_order": "none"}, "notes_on_the_results": {"notes": ["Charges from +2 to 0 were calculated, in a supercell of 104 atoms whose images lie 10.8 Å apart. There, at one mean-value k-point, away from Γ, VASP relaxed ten defect structures with PBEsol, and then, with r²SCAN, the best at each charge that the defect held. A relaxation stops, often at its first step in the second functional, once it is predicted to gain under 4 meV more in the first or 8 meV in the second, and that gain is counted. One that runs out of steps may have up to 50 meV left. The size correction (after Kumagai and Oba) uses a static permittivity of 7.5 to 9.0 by axis. Of three sites it is on the one that is lowest at a charge of +2, by 0.35 and 0.59 eV in PBEsol. Its other charges were started only there, and on another site its levels may differ. Of the four sites that O has, only three were calculated.", "VASP then ran DD-RSH-CAM on three of the defect's structures and on the perfect cell, with the atoms held. Those are the states that were stable in r²SCAN or might become so, and the hybrid hasn't tested any other charge. The valence-band top is the perfect cell's highest level, moved by r²SCAN's step from its k-point to the true top, and the gap of 8.1 eV is DD-RSH-CAM's by our DFT code. DD-RSH-CAM's share of exact exchange falls from 100% at short range to 33% at long range, which is the inverse of the crystal's electronic permittivity, and is half way between at 0.3 Å.", "As the Fermi level rises through the gap, the defect's charge seems to go from +2 to 0. (+2/0) lies 5.39 eV above the valence-band top and 2.74 eV below the conduction-band bottom. It takes more than one electron at once (negative U), and there the charge +1 lies 0.31 eV higher. No negative state was found to be stable in the gap.", "Counting from the valence-band top, the study from r²SCAN's energies, in HSE06's gap of 5.9 eV, has (+2/0) at 3.92 eV. That puts (+2/0) 2.02 eV below HSE06's conduction-band bottom.", "At a charge of +2, one Al atom nearby moves 1.2 Å away from the site, and then has 4 O at 1.75 to 1.91 Å. At a charge of 0, its 4 nearest Al (at first 1.80 to 1.99 Å away) move by up to 0.3 Å inwards.", "No run was made at a negative charge, since the search stops where PBEsol shows no level of the defect's own for more electrons, so such a state isn't ruled out.", "The study in r²SCAN has these doubts, which the hybrid hasn't tested. A separate search, for the crystal's neutral vacancies, which our DFT code relaxed from a learned potential's guesses, found this defect lower, with a formation energy at the valence-band top of 3.06 eV at a charge of 0, though perhaps on another site. So a stable charge or a level may be missing or wrong here."]}, "run_times": {"this_property": ["Our DFT code, r²SCAN DFPT permittivity and Born charges with their ground state (13 atoms, 80 k-points, further k-points of its own for the field's response): 10 s on 16 vCPUs (AMD EPYC).", "Our DFT code, RPA@r²SCAN dielectric matrix at one q-point with its ground state (13 atoms, 5 k-points, 1,153 empty bands, 150 eV screening cutoff): 9 s on 16 vCPUs (AMD EPYC).", "Our DFT code, DD-RSH-CAM single point (13 atoms, 48 k-points): 17 s on 16 vCPUs (Intel Xeon Platinum 8488C).", "Our DFT code, DD-RSH-CAM's screened stand-in single point with band energies (13 atoms, 48 k-points, bands at 1 k-point): 33 s on 16 vCPUs (Intel Xeon).", "Our DFT code, r²SCAN single point (13 atoms, 80 k-points): 5 s on 4 vCPUs (Intel Xeon).", "Our DFT code, HSE06 single point with band energies (13 atoms, 48 k-points, bands at 1 k-point): 23 s on 16 vCPUs (Intel Xeon).", "Our DFT code, r²SCAN single point with band energies (13 atoms, 144 k-points, bands at 4 k-points): 9 s on 4 vCPUs (Intel Xeon Platinum 8488C).", "Our DFT code, r²SCAN DFPT Γ-point phonons, permittivity and Born charges with their ground state (13 atoms, 80 k-points, further k-points of its own for the field's response): 13 s on 16 vCPUs (AMD EPYC).", "pydefect, finite-size charge corrections, 10 runs: 2 to 3 s each on 4 vCPUs, summing to 22 s.", "Its runs, timed or not, include those on the perfect crystal, and the semilocal search for the defect's structures."]}}